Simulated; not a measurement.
{"formula": "La3SnN", "space_group": "Pm-3m", "property": "Bader charges", "method": {"name": "r²SCAN+rVV10, with Bader's analysis of the density", "program": "our DFT code", "known_error": "In our tests on over 100 crystals, our DFT code's and VASP's mean charges of an element differed by 0.01 e in the median, and by about 0.3 e at most, in perchlorates, where our DFT code's match a calculation with all the electrons."}, "notes": ["A Bader charge is not an oxidation state: in a salt it's usually smaller, and in an alloy it also counts how the atoms share the space.", "Our own script averages the atoms' charges, and gives any maximum of the density on a bond between two like atoms of a non-metal or metalloid to those atoms.", "Electrons between the atoms, as in an electride, count as an atom's unless the density has a maximum there.", "The values leave out spin–orbit coupling."], "structure": {"cell": {"a": 5.089}, "sites": [["La", "3c", 0, 0.5, 0.5], ["Sn", "1a", 0, 0, 0], ["N", "1b", 0.5, 0.5, 0.5]], "relaxed_in": "r²SCAN+rVV10", "starting_structure": "a calculated one from the Materials Project"}, "values": {"mean_charges_e": {"La": 1.28, "Sn": -1.98, "N": -1.86}, "mean_basin_volumes_Å3": {"La": 24.3, "Sn": 44.2, "N": 14.6}}, "ground_state": {"method": "r²SCAN+rVV10", "program": "our DFT code", "energy_above_hull_meV_per_atom": 0, "magnetic_order": "none"}, "run_times": {"this_property": ["Our DFT code, r²SCAN+rVV10 single point with Bader charges (5 atoms, 686 k-points): 12 s on 4 vCPUs (AMD EPYC)."]}}